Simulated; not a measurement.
{"step": "SiCl2I2* → SiCl2I* + I*", "face": "CsCl-type RuSi(110)", "about": "Part of a network of reactions for the thermal atomic layer deposition of RuSi on itself. The slab was cut from the crystal at rev-vdW-DF2's lattice (a = 2.931 Å), and is 6.3 Å thick, with its lowest 50% of atoms held and Ru and Si outermost. In rev-vdW-DF2 it had the lowest surface energy of 8 endings of 5 low-index faces that aren't polar, each in its smallest cell, at chemical potentials midway between those of the film's equilibria with its two neighbouring solids. In rev-vdW-DF2's tests of this slab with Cl, CO and an adatom, a finer k-mesh than the energies' moved an energy of adsorption by up to 0.03 eV (1.5%), a wider cell (where the site was the same) by 0.02 eV (1.1%), and more held layers by 0.04 eV (2.2%), where the percentages are of those energies' mean size. The film is taken to be this form of the crystal, though it may grow in another, or be amorphous.", "method": "Plane-wave PAW DFT in our DFT code. rev-vdW-DF2 made the structures and vibrations, from starts that learned potentials proposed, and r²SCAN+rVV10, optB88-vdW and RPBE are single points on those structures. optB88-vdW is close kin to rev-vdW-DF2, so their agreement shows little, and RPBE has no dispersion, so it binds large fragments too weakly. A star marks what is adsorbed. Each fragment is alone in its cell on a clean face, where a film that grows is crowded and rough. Energies are electronic, with no zero-point energy unless they say so. The slab is Ru32Si32, with its lowest 32 atoms held, in a cell of 0.97 nm² by 25 Å, with a dipole correction. Its k-mesh is 2×2 shifted for structures and 3×3 for energies, which are extrapolated from a Gaussian smearing of 0.2 eV. Each energy had a search for lower electronic states. rev-vdW-DF2's also tested for a magnet, and the other methods have spin only where it found one. Wavenumbers are with the slab held still, so by the reduced mass the stretch of a bond to one of its atoms is too low, by up to about half where that atom is much the lighter. Reactants and products are each at their lowest found, and apart, from runs that aren't among those timed here. For a metal complex that any cycle doses, a whole silane, H2, O2, O3 and N2O, that is only among the forms in which it lands from the gas. Free molecules and solids were relaxed in rev-vdW-DF2 too, in cells and meshes of their own, and each method has one cutoff for them and the slab. Atoms count as bonded within 1.22 times the sum of their covalent radii plus 0.1 Å, and hollows of different stacking aren't told apart.", "search": "The learned potential PET-MAD began 18 scans and 40 guesses with the bonds half made, and refined the lowest, which it also tried at 24 other places. Another learned potential climbed from 32 copies of the lowest tops. DFT tried 3 of the lowest paths, and a lower one may exist. Moves between sites and conformers are taken to be faster than the step. One calculator jumped between all these structures, which is the likely cause of any warning on its trajectory's energy.", "known_errors": ["Against 15 barriers of small molecules on Ru, Rh, Ir and NiAl, derived from measurements (three are those of functionals that match molecular beams, one of them RPBE), the mean absolute error was 0.41 eV (46% of the mean size) in rev-vdW-DF2, 0.50 (55%) in r²SCAN+rVV10, 0.35 (39%) in optB88-vdW and 0.16 (18%) in RPBE. On average rev-vdW-DF2 put the 7 from the gas 0.56 eV (77%) too low, the 5 splittings on the surface 0.29 eV (31%) too low and the 3 recombinations 0.28 eV (22%) too high. In rev-vdW-DF2, 29 differences between them of over 0.2 eV (0.87 on average) were 58% off, and 86% had the right sign. So rev-vdW-DF2 missed our pass mark (0.2 eV and 25%, with differences under 50% off and 85% right in sign). RPBE met it. Trends between faces are barely tested. No measured case had a halogen, a precursor or a large ligand, or was on Mo or a silicide.", "A random 162 steps were searched again on PET-MAD alone, about three times as hard and from another seed. In rev-vdW-DF2 its top was over 0.1 eV lower (about 14% of a typical barrier) in 24, and that much higher in 11. Only 10 of the lower ones were converged saddles that lead to the products, and those were at most 0.5 eV lower.", "As a test of the program alone, VASP made r²SCAN+rVV10 single points on the same structures for 1099 steps of smaller fragments without spin. Its barriers differed from our DFT code's by a mean 0.004 eV (0.6% of their mean size), and by at most 0.03."], "outcome": "The top is a saddle that was converged on DFT's forces, with a negative curvature along its mode. DFT relaxations from its two sides gave the structures before and after it. Those could stop at 0.05 eV/Å, so either may be a shelf and no true minimum.", "top_above_the_reactants_eV": {"rev-vdW-DF2": 0.13, "r²SCAN+rVV10": 0.35, "optB88-vdW": 0.1, "RPBE": 0.18, "range": "0.25 eV, 132% of their mean size (0.25 eV without RPBE)"}, "top_above_the_free_molecule_eV": {"rev-vdW-DF2": -0.96, "r²SCAN+rVV10": -0.81, "optB88-vdW": -0.99, "RPBE": 0.38, "range": "1.37 eV, 175% of their mean size (0.18 eV without RPBE)", "signs": "differ, but only by RPBE's"}, "reaction_energy_eV": {"rev-vdW-DF2": -1.82, "r²SCAN+rVV10": -1.87, "optB88-vdW": -1.77, "RPBE": -1.63, "range": "0.24 eV, 14% of their mean size (0.10 eV without RPBE)", "signs": "agree"}, "rates": {"about": "By transition-state theory, at kT/h over the highest in free energy of the top and the two sides, with no tunnelling, diffusion or count of equivalent paths. Where two fragments meet, a constant is per site, and is to be multiplied by both coverages. The adsorbate's atoms vibrate harmonically on a rigid slab, with imaginary modes and those under 50 cm⁻¹ raised to that, which understates the entropy of what is loosely bound.", "°C": [200, 300, 400], "forward": {"rev-vdW-DF2_zero_point_change_to_the_top_eV": -0.03, "rev-vdW-DF2_prefactor_over_the_top_at_300_°C_per_s": "1.1e+13", "log10_rate_constant_per_s": {"rev-vdW-DF2": [11.9, 12.1, 12.3], "r²SCAN+rVV10": [9.5, 10.2, 10.6], "optB88-vdW": [12.2, 12.4, 12.5], "RPBE": [11.3, 11.7, 11.9], "range": [2.7, 2.2, 1.9], "range_without_RPBE": [2.7, 2.2, 1.9]}}, "backward": {"rev-vdW-DF2_zero_point_change_to_the_top_eV": -0.03, "rev-vdW-DF2_prefactor_over_the_top_at_300_°C_per_s": "1.5e+13", "log10_rate_constant_per_s": {"rev-vdW-DF2": [-7.3, -3.7, -1.2], "r²SCAN+rVV10": [-10.3, -6.1, -3.2], "optB88-vdW": [-6.5, -3.0, -0.6], "RPBE": [-5.9, -2.6, -0.2], "range": [4.4, 3.5, 3.0], "range_without_RPBE": [3.8, 3.1, 2.6]}}, "from_the_gas": {"about": "Of an ideal gas that is trapped at every collision, and then either leaves or takes this step, on 15 sites a nm².", "collisions_per_site_and_s_at_10_Pa": [4300.0, 3900.0, 3600.0], "log10_chance_per_collision": {"rev-vdW-DF2": [0.0, 0.0, 0.0], "r²SCAN+rVV10": [0.0, 0.0, 0.0], "optB88-vdW": [0.0, 0.0, 0.0], "RPBE": [-8.6, -7.7, -7.1], "range": [8.6, 7.7, 7.1], "range_without_RPBE": [0.0, 0.0, 0.0]}}}, "in_rev-vdW-DF2": {"apart": {"SiCl2I2*": "I to 1 Ru (×2)", "SiCl2I*": "Si to 1 Ru; I to 1 Ru", "I*": "I to 2 Ru"}, "along_the_path": {"before": {"eV_against_the_top_on_the_structures_mesh": -0.17, "parting_Si2–I4_Å": 2.52, "bonded": "I to 1 Ru (×2)"}, "top": {"eV_against_the_top_on_the_structures_mesh": 0.0, "parting_Si2–I4_Å": 3.06, "bonded": "I to 2 Ru; I to 1 Ru"}, "after": {"eV_against_the_top_on_the_structures_mesh": -0.93, "parting_Si2–I4_Å": 4.17, "bonded": "Si to 1 Si; Cl to 1 Ru; I to 2 Ru and 1 Si; I to 1 Ru"}}, "at_the_top": {"bonds_to_the_slab_Å": {"I4–Ru(s)": [2.8, 2.96], "I5–Ru(s)": [2.76]}, "own_bonds_Å": {"Cl1–Si2": 2.1, "Si2–Cl3": 2.11, "Si2–I4": 3.06, "Si2–I5": 2.72}, "bader_charge_e": -0.34, "bader_charges_e": {"Cl1": -0.71, "Si2": 1.49, "Cl3": -0.73, "I4": -0.17, "I5": -0.23}, "work_function_eV": {"clean": 5.14, "with_it": 5.45}, "d_band_centre_of_the_bonded_atoms_when_clean_eV": -1.33, "largest_move_of_a_slab_atom_Å": 0.1, "wavenumbers_cm-1": "26i 24 26 29 38 44 57 73 94 107 111 178 235 432 486", "structure_Å": "Cl1 0.00 0.00 5.91; Si2 -0.26 -0.53 3.90; Cl3 1.49 -1.62 3.41; I4 -2.42 -2.09 2.40; I5 0.22 1.85 2.67; Ru(s) -3.29 -3.41 -0.10; Ru(s) -1.62 -1.09 -0.09; Ru(s) 0.11 1.37 -0.05"}}, "notes": ["SiCl2I2* is taken as it lands from the gas, with no full bond from its Si to the slab. A form with one may be much lower, and may be the one in which it lands on another face.", "In RPBE the reactant lies above the free molecule at this structure, so that method's rates here mean little."], "doubts": ["Some of these results are doubtful; see the notes after them."], "notes_on_the_results": {"doubts": ["On PET-MAD the molecule broke as it landed in 21 of 112 tries, so it probably also has a faster way to split than this one."]}, "run_times": ["a search for a fragment's poses with the learned potential PET-MAD (69 atoms): 442 s on 16 vCPUs (AMD EPYC).", "a search for a step's saddles with the learned potential PET-MAD (69 atoms): 1,557 s on 16 vCPUs (Intel Xeon).", "rev-vdW-DF2 search for a saddle and its ends in our DFT code, with the learned potential PET-MAD choosing the steps, 2 runs (69 atoms): 736 to 952 s each on 16 vCPUs (AMD EPYC, Intel Xeon).", "rev-vdW-DF2 relaxation of a slab in our DFT code (64 atoms): 22 s on 16 vCPUs (AMD EPYC).", "rev-vdW-DF2 single point on a slab in our DFT code, with a search for lower electronic states, 3 runs (64 to 69 atoms): 13 to 400 s each on 16 vCPUs (AMD EPYC, Intel Xeon).", "r²SCAN+rVV10 single point on a slab in our DFT code, with a search for lower electronic states, 2 runs (64 to 69 atoms): 79 to 128 s each on 16 vCPUs (AMD EPYC).", "optB88-vdW single point on a slab in our DFT code, with a search for lower electronic states, 2 runs (64 to 69 atoms): 22 to 73 s each on 16 vCPUs (AMD EPYC, Intel Xeon).", "RPBE single point on a slab in our DFT code, with a search for lower electronic states, 2 runs (64 to 69 atoms): 19 to 30 s each on 16 vCPUs (AMD EPYC).", "searches for saddles and their ends with a learned potential, and not DFT (69 atoms): 20 s on one shared H100.", "rev-vdW-DF2 force constants of an adsorbate by finite differences in our DFT code (69 atoms): 318 s on 16 vCPUs (AMD EPYC)."]}